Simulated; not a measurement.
{"formula": "In4SnTe5", "space_group": "I4/mmm", "property": "relaxed structure and formation energy", "method": {"name": "r²SCAN+rVV10", "program": "dft"}, "notes": ["A learned potential took the relaxation's first steps, and DFT finished it. No distortion of lower symmetry was looked for, except any that an order of spins or orbitals brings, so the crystal may be unstable against one.", "The values with spin–orbit coupling rest on a further run, with no atom moved. All the others leave it out.", "The hull is built from a list of measured and predicted phases of these elements, in the same method. Most of those were relaxed by a learned potential and then loosely by DFT, which in a few left the potential's cell as it was.", "The states at the Fermi level are averaged over about 0.1 eV.", "A label such as In1 counts that element's sites, in the structure's order.", "The formation energy is relative to fcc In, grey Sn and trigonal Te.", "Our list of phases has no other structure of this formula, so none was compared."], "structure": {"cell": {"a": 4.402, "c": 31.04}, "sites": [["In", "4e", 0, 0, 0.2004], ["In", "4e", 0, 0, 0.3991], ["Sn", "2a", 0, 0, 0], ["Te", "2b", 0, 0, 0.5], ["Te", "4e", 0, 0, 0.101], ["Te", "4e", 0, 0, 0.2997]], "relaxed_in": "r²SCAN+rVV10", "before_relaxation": {"source": "a calculated one from the Alexandria database", "space_group": "I4/mmm", "cell": {"a": 4.43, "c": 32.028}, "sites": [["In", "4e", 0, 0, 0.2001], ["In", "4e", 0, 0, 0.4001], ["Sn", "2a", 0, 0, 0], ["Te", "2b", 0, 0, 0.5], ["Te", "4e", 0, 0, 0.0998], ["Te", "4e", 0, 0, 0.3]]}}, "values": {"formation_energy_eV_per_atom": -0.361, "energy_above_hull_meV_per_atom": 47, "cohesive_energy_eV_per_atom": 3.02, "band_gap_eV": 0.0, "states_at_fermi_level_per_eV_per_atom": 0.5, "unenhanced_sommerfeld_coefficient_mJ_per_K2_per_mol_of_atoms": 1.17, "density_g_per_cm3": 6.71, "volume_Å3_per_atom": 30.07, "magnetic_order": "none", "formation_energy_with_spin_orbit_eV_per_atom": -0.354, "band_gap_with_spin_orbit_eV": 0.0, "states_at_fermi_level_with_spin_orbit_per_eV_per_atom": 0.5, "dimensions_of_bonding": 3, "is_polar": false, "nearest_neighbours_Å": {"In–Te": 3.08, "Sn–Te": 3.11}, "neighbours": {"In1": "6 Te (1 at 3.08, 1 at 3.09 and 4 at 3.11 Å) [InTe₆ octahedron]", "In2": "6 Te (1 at 3.09, 4 at 3.11 and 1 at 3.13 Å) [InTe₆ octahedron]", "Sn": "6 Te (4 at 3.11 and 2 at 3.13 Å) [SnTe₆ octahedron]", "Te1": "4 Sn at 3.11 Å and 2 In at 3.13 Å", "Te2": "5 In (1 at 3.09 and 4 at 3.11 Å) and 1 Sn at 3.13 Å", "Te3": "6 In (1 at 3.08, 1 at 3.09 and 4 at 3.11 Å)"}, "lowest_mixture_of_other_formulas": [{"formula": "InTe", "space_group": "R3m", "share_of_atoms": 0.8, "formation_energy_eV_per_atom": -0.439, "structure_is_by_analogy": true}, {"formula": "SnTe", "space_group": "Fm-3m", "share_of_atoms": 0.2, "formation_energy_eV_per_atom": -0.283, "structure_is_from": "the Materials Project"}], "energy_above_that_mixture_meV_per_atom": 47}, "notes_on_the_results": {"notes": ["Through its 6 Te, In1 shares edges with 12 In, and corners with 5 In (In–Te–In 180°) and 1 Sn. Through its 6 Te, In2 shares edges with 8 In and 4 Sn, and corners with 6 In (In–Te–In 180°). Through its 6 Te, Sn shares edges with 8 In and 4 Sn, and corners with 2 In and 4 Sn (Sn–Te–Sn 180°).", "No moments survive from a start with parallel spins. The first, coarse run had moments, which died in the relaxation."], "on_the_method": {"known_error": "On compounds with a large volume per atom in our tests, it missed measured formation enthalpies by 0.06 eV per atom and volumes by 1.7% on average. Its competing phases and elements may have used any of our builds. Put on one zero, their energies agreed within 0.13 meV per atom in nine of ten, but about one magnetic run in fifty ended in another state."}}, "run_times": {"relaxation_and_ground_state": ["The learned potential PET-MAD, first guess at the structure, which DFT may not use (10 atoms): 16 s on 4 vCPUs (AMD EPYC).", "r²SCAN+rVV10 single point, 4 runs (10 atoms): from 11 s (25 k-points, spin-polarised) to 19 s (288 k-points) on 4 vCPUs (AMD EPYC), summing to 57 s.", "r²SCAN+rVV10 relaxation, 3 runs (10 atoms): from 14 s (288 k-points, 6 steps) to 19 s (144 k-points, spin-polarised, 7 steps) on 16 vCPUs (AMD EPYC), summing to 51 s.", "r²SCAN+rVV10 single point with band energies (10 atoms, 243 k-points, bands at 91 k-points): 11 s on 16 vCPUs (AMD EPYC).", "r²SCAN+rVV10 single point with density of states (10 atoms, 81 k-points, 648-point k-mesh for the density of states): 9 s on 16 vCPUs (AMD EPYC).", "r²SCAN+rVV10+SOC single point with density of states (10 atoms, 81 k-points, 648-point k-mesh for the density of states): 24 s on 16 vCPUs (AMD EPYC).", "Together these used 30 vCPU-minutes."]}}